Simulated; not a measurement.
{"formula": "AsTeSe2", "space_group": "P1", "property": "dielectric response", "method": {"name": "r²SCAN perturbation theory for the field, and r²SCAN+rVV10 finite displacements for the vibrations, at 0 K", "program": "dft", "known_error": "In our tests against measurements, in r²SCAN, electronic permittivities of main-group and closed-shell compounds were typically 4% too high (65 crystals), and static ones under 20 were 4% off (85, mostly measured at room temperature)."}, "notes": ["In our tests on crystals that have gaps under 1.5 eV and no Pb or Bi, the electronic permittivity was up to 40% off.", "The indices and the reflectance, at normal incidence, hold well below the gap and above the vibrations, and the polarisability is by Clausius and Mossotti's relation. A single permittivity is a mean over directions, and the single index and the reflectance follow from the mean electronic permittivity. The principal indices are listed lowest first, and the birefringence is their spread.", "Tensors have x along a and y in the plane of a and b, and a Born tensor is that of the atom at its site's listed position, with a row for each direction of the field. An element's sites are numbered in the structure's order.", "The listed frequencies are harmonic, at Γ and transverse, with each degenerate set given once. Stability away from Γ wasn't calculated.", "The static permittivity is for a cell that keeps its shape, so it leaves out any part from a piezoelectric strain.", "The values leave out spin–orbit coupling.", "The remaining notes are on the crystal's structure and ground state.", "Without spin–orbit coupling, a narrow gap in r²SCAN+rVV10 of a compound of Sb, Te, Hg or Tl can be too wide as well as too narrow."], "caution": "Some of these results are doubtful; see the notes after them.", "structure": {"cell": {"a": 4.731, "b": 6.494, "c": 9.32, "alpha": 83.84, "beta": 103.87, "gamma": 113.53}, "sites": [["As", "1a", 0, 0, 0], ["As", "1a", 0.3457, 0.4919, 0.7896], ["Te", "1a", 0.1882, 0.0903, 0.4046], ["Te", "1a", 0.127, 0.4928, 0.3755], ["Se", "1a", -0.1098, 0.4771, 0.5986], ["Se", "1a", 0.0659, 0.3917, -0.0098], ["Se", "1a", 0.5315, 0.8936, 0.8015], ["Se", "1a", 0.7211, 0.8827, 0.1993]], "relaxed_in": "r²SCAN+rVV10", "starting_structure": "a calculated one from the Alexandria database"}, "values": {"static_permittivity": 9.29, "electronic_permittivity": 8.11, "ionic_permittivity": 1.18, "refractive_index": 2.85, "principal_refractive_indices": [2.556, 2.838, 3.123], "birefringence": 0.567, "reflectance_below_the_gap": 0.231, "electronic_polarisability_Å3_per_formula_unit": 21.4, "static_permittivity_tensor": [[7.17, 0.79, -0.13], [0.79, 10.2, 1.2], [-0.13, 1.2, 10.6]], "electronic_permittivity_tensor": [[6.65, 0.38, -0.16], [0.38, 8.62, 0.88], [-0.16, 0.88, 9.07]], "born_charges_e": [{"site": "As1", "mean": 1.6, "tensor": [[1.04, 0.29, 0.14], [-0.05, 1.71, 0.71], [-0.1, -0.55, 2.03]]}, {"site": "As2", "mean": 1.75, "tensor": [[1.19, 0.15, -0.33], [0.69, 1.84, -0.42], [0.02, 0.16, 2.22]]}, {"site": "Te1", "mean": 0.76, "tensor": [[0.37, 0.58, 0.36], [0.36, 1.11, 0.61], [0.75, 0.49, 0.79]]}, {"site": "Te2", "mean": 0.49, "tensor": [[0.49, -0.35, -0.67], [-0.15, 0.33, 0.37], [-0.76, 0, 0.66]]}, {"site": "Se1", "mean": -1.1, "tensor": [[-0.72, -0.24, 0.26], [-0.41, -0.9, -0.67], [-0.24, -0.23, -1.69]]}, {"site": "Se2", "mean": -1.41, "tensor": [[-0.87, -0.23, 0.43], [-0.03, -1.91, 0.33], [0.48, 0.47, -1.45]]}, {"site": "Se3", "mean": -1.09, "tensor": [[-0.76, -0.18, -0.2], [-0.22, -1.32, -0.54], [-0.31, -0.36, -1.2]]}, {"site": "Se4", "mean": -0.99, "tensor": [[-0.74, -0.03, 0.01], [-0.2, -0.86, -0.38], [0.16, 0.03, -1.36]]}], "infrared_active_frequencies_cm-1": [32, 39, 42, 51, 56, 70, 83, 85, 101, 107, 110, 112, 176, 204, 210, 212, 235, 245, 250, 256, 270], "permittivity_that_each_adds": [0.04, 0.08, 0.02, 0.04, 0.06, 0.05, 0.05, 0.02, 0.02, 0.07, 0.01, 0.01, 0.01, 0.24, 0.04, 0.26, 0.08, 0.02, 0.0, 0.02, 0.04], "other_optical_frequencies_cm-1": [], "highest_polar_longitudinal_frequency_cm-1": 272}, "ground_state": {"method": "r²SCAN+rVV10", "program": "dft", "energy_above_hull_meV_per_atom": 67, "magnetic_order": "none"}, "notes_on_the_results": {"notes": ["Light that passes straight through the layers has indices of 2.832 and 3.123, which differ by 0.291. The least direct gap is only 1.25 eV in r²SCAN, whose gaps are usually too narrow, so the electronic permittivity and the figures that follow from it may be too large. In our tests r²SCAN's ε∞ was 7% above measurement in GaAs, but 29% in Cu₂O, whose band edge has d states.", "For a field straight across the layers the static permittivity is 6.97. Of the 1.18 that the ions add to the mean permittivity, 0.26 comes from the vibration at 212 cm⁻¹ (kinetic energy 50% Se and 46% As) and 0.24 from that at 204 cm⁻¹ (59% Se, 24% Te and 17% As). The polar vibrations' mean frequency, weighted by what each adds and taken over inverse squares, is 89 cm⁻¹. That leaves out those under 39 cm⁻¹, which together add only 0.04.", "The lowest optical vibration's kinetic energy is 40% Se, 34% Te and 26% As, and the highest one's 56% As and 44% Se.", "The remaining notes are on the crystal's structure and ground state.", "The crystal's relaxation moved far from the starting structure."]}, "run_times": {"this_property": ["r²SCAN+rVV10 finite-difference Γ-point phonons with their ground state (8 atoms, 105 k-points): 5.0 min on 16 vCPUs (AMD EPYC).", "r²SCAN DFPT permittivity and Born charges with their ground state (8 atoms, 105 k-points, further k-points of its own for the field's response): 82 s on 16 vCPUs (AMD EPYC).", "Together these used 1.7 vCPU-hours."]}}